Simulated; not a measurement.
{"formula": "CaAlSi", "space_group": "P-6m2", "property": "surface energy and work function", "of": {"face": "(0 0 0 1)", "terminations": ["Ca, with AlSi at 2.20 Å beneath it as cut", "AlSi, with Ca at 2.20 Å beneath it as cut"]}, "method": {"name": "r²SCAN on a slab", "program": "dft", "known_error": "In our r²SCAN tests, work functions were 0.2 eV too low on average and up to 0.7 (37 faces of 16 crystals), and five elements' mean surface energies within 21% of measurement; compounds' are untested."}, "notes": ["The surface stress is rough: in our test on one face of a metal, it went from 0.8 to 1.9 N/m with the mesh and the thickness.", "The cut breaks 19.7 Ca–Al (3.27 Å) and 19.7 Ca–Si (3.27 Å) bonds per nm², for the two new faces together.", "The slab's two sides differ, so its energy and stress are their means, and any pair of numbers is in the order of the terminations.", "The slab is bare and stoichiometric. A learned potential (PET-OMat) chose its cut and starting positions, from which r²SCAN relaxed it, with its middle held. A reconstruction may have been missed, and no other thickness was tried."], "values": {"mean_surface_energy_J_per_m2": 0.99, "work_function_eV": [3.14, 4.56], "mean_tensile_surface_stress_averaged_over_directions_N_per_m": 1.1, "outer_atoms_move_out_from_slab_middle_A": [{"Ca": -0.04}, {"Al": 0.29, "Si": -0.02}]}, "structure": {"cell": {"a": 4.193, "c": 4.396}, "sites": [["Ca", "1a", 0, 0, 0], ["Al", "1d", "1/3", "2/3", 0.5], ["Si", "1f", "2/3", "1/3", 0.5]], "relaxed_in": "r²SCAN", "starting_structure": "a calculated one from the Materials Project", "slab": {"atoms": 12, "thickness_A": 17.6, "surface_cell": {"a": 4.19, "b": 4.19, "gamma": 120.0}}}, "ground_state": {"method": "r²SCAN", "program": "dft", "energy_above_hull_meV_per_atom": 0, "magnetic_order": "none"}, "run_times": {"this_property": ["The learned potential PET-OMat, first guess at the structure, which DFT may not use (3 atoms): 11 s on 4 vCPUs (AMD EPYC).", "The learned potential PET-OMat, screening and relaxations of candidate slabs, 3 runs (at most 112 atoms): from 37 s (1 face) to 1.8 min (12 faces) on 16 vCPUs, summing to 3.0 min.", "r²SCAN relaxation in a fixed cell, 4 runs (cell with vacuum): from 10 s (12 atoms, 81 k-points, 4 steps) to 35 s (18 atoms, 81 k-points, 4 steps) on 16 vCPUs (AMD EPYC), summing to 82 s.", "r²SCAN single point, 5 runs: from 9 s (3 atoms, 2,535 k-points) to 65 s (3 atoms, 4,056 k-points) on 4 vCPUs (AMD EPYC), summing to 3.0 min.", "r²SCAN single point, 3 runs (cell with vacuum): from 11 s (12 atoms, 169 k-points) to 31 s (18 atoms, 169 k-points) on 16 vCPUs (AMD EPYC), summing to 60 s.", "Together these used 99 vCPU-minutes.", "These runs were for 4 cuts of its faces together."]}}